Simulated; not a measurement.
{"formula": "LiSmEu2O4", "space_group": "Pnma", "property": "Bader charges", "method": {"name": "r²SCAN, with Bader's analysis of the density", "program": "our DFT code", "known_error": "In our tests on ten compounds of lanthanides with 4f in the core, our DFT code's charge on the lanthanide was 0.03 to 0.08 e higher than VASP's, and no other element's differed by more."}, "notes": ["Sites are numbered by element in the order of the structure's list, and are given only where an element's atoms differ by 0.05 e or more.", "A Bader charge is not an oxidation state: in a salt it's usually smaller, and in an alloy it also counts how the atoms share the space.", "Our own script averages the atoms' charges, and gives any maximum of the density on a bond between two like atoms of a non-metal or metalloid to those atoms.", "Electrons between the atoms, as in an electride, count as an atom's unless the density has a maximum there.", "The remaining notes are on the crystal's structure and ground state.", "Sm is calculated as trivalent, with its 4f electrons held in the core, so their moment and levels are left out. Its PAW file is pslibrary's, regenerated with an added f projector that was set by agreement with VASP.", "r²SCAN can make the volume of a compound of divalent Eu 5% too small.", "r²SCAN can choose the wrong magnetic order in a metal."], "caution": "The crystal's structure or ground state is in some doubt; see the notes after the results.", "values": {"mean_charges_e": {"Li": 0.87, "Sm": 2.02, "Eu": 1.53, "O": -1.49}, "charges_of_unlike_sites_e": {"O1": -1.46, "O2": -1.48, "O3": -1.49, "O4": -1.52}, "mean_basin_volumes_Å3": {"Li": 2.8, "Sm": 15.5, "Eu": 18.3, "O": 14.8}}, "structure": {"cell": {"a": 11.442, "b": 3.456, "c": 11.514}, "sites": [["Li", "4c", 0.152, 0.25, 0.09], ["Sm", "4c", 0.3604, 0.25, 0.7958], ["Eu", "4c", 0.1354, 0.25, 0.575], ["Eu", "4c", 0.4015, 0.25, 0.3841], ["O", "4c", 0.0232, 0.25, 0.374], ["O", "4c", 0.2424, 0.25, 0.9566], ["O", "4c", 0.2601, 0.25, 0.2177], ["O", "4c", 0.4391, 0.25, 0.6062]], "relaxed_in": "r²SCAN", "starting_structure": "a calculated one from the Materials Project"}, "ground_state": {"method": "r²SCAN", "program": "our DFT code", "energy_above_hull_meV_per_atom": 18, "magnetic_order_without_the_4f_moments_of_Sm": "ferromagnetic", "kind_of_order_is_decided_in_this_method": false}, "notes_on_the_results": {"notes": ["The remaining notes are on the crystal's structure and ground state.", "The magnetic order is undecided, since the lowest states are too close to rank with confidence.", "r²SCAN puts europium's filled 4f states too high, which often closes a gap, and then makes its magnetic order unreliable. In that functional the crystal's electrons nearly fill whole bands, so the real one may well be a semiconductor."]}, "run_times": {"this_property": ["Our DFT code, r²SCAN single point with Bader charges (32 atoms, 180 k-points, spin-polarised): 2.8 min on 16 vCPUs (AMD EPYC)."]}}